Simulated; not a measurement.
{"material": "NbB on c-BN(001)", "family": "contacts to nitride semiconductors", "design": {"semiconductor": "c-BN", "face": "(001)", "contact": "NbB"}, "name": "NbB on c-BN(001)", "semiconductor": "c-BN", "semiconductor_face": "(001)", "contact": "NbB", "contact_structure": "relaxed from COD 1511254", "contact_space_group": "Cmcm", "spin": "none, so any magnetic order is left out", "terminating_element": null, "segregated_element": null, "method": "Periodic cells of alternating semiconductor and contact, each with two interfaces and its own orientation of the contact, which takes the strain. The learned potential PET-MAD chose each cell's endings and arrangement. Our DFT code then relaxed all but the semiconductor's middle in r²SCAN (PAW, 480 eV). A barrier joins r²SCAN's Fermi level to the bulk's HSE06 band edges through the electrostatic potential in that middle, with spin–orbit coupling in the valence edge. It and the interface energy are means of the cell's two interfaces. The interface energy is against the bulk semiconductor and the strained contact, whose strain energy is the learned potential's, at the chemical potentials given, which are in the middle of any range that is left free, and against the pure element for any added atoms. That with no reservoir has each cell at the potentials that favour it least, of those that the two crystals allow. A relaxation has settled once its forces are under 0.12 eV/Å and the next step promises under 0.03 eV, or once they are under 0.35 eV/Å and two steps have gained under 0.03 eV.", "check_against_measurements": {"summary": "This method failed its comparison with measurements on such contacts. Against published electron barriers of 13 contacts on GaN and AlN, it was 1.16 eV off (root mean square), though studies of n-type and p-type layers differ by more than that among themselves. Within one study, the difference between two contacts was 1.00 eV off, which is worse than the 0.42 eV of predicting none. AlGaN₂, BN, most compounds and interface energies are unchecked. That comparison came before the search was made to favour stoichiometric faces, and a rerun of most of its cases was still worse than predicting none. The calculated gaps of GaN and AlN are 3.15 and 5.61 eV, against a measured 3.43 (Liu et al., MRS Proceedings) and 6.02 (Physical Review B 82, 075208, 2010). So these values are this method's, and aren't known to be a real contact's.", "properties": {}}, "notes": ["every interface is clean and at 0 K; the search lets the outer 3 to 4 Å of each crystal mix, which for a reactive metal can take up most or all of the contact, as that may be only 11 Å thick", "the search is short and can miss the lowest arrangement, and the barriers have no image lowering or band bending", "the k-mesh is shifted to leave out the zone's centre, so states at a band's very edge aren't sampled; a negative barrier means that the Fermi level lies in the band, and its size is rough", "VASP supplied the band edges' small steps from the k-mesh to the true extrema, and the spin–orbit shift", "in choosing the cells, any more or less N than a stoichiometric face has was priced at whichever end of the semiconductor's range of chemical potentials favours it least"], "electron_barrier_eV": 2.66, "hole_barrier_eV": 3.12, "hse06_band_gap_eV": 5.78, "interface_energy_J_per_m2": 4.47, "interface_energy_with_no_reservoir_J_per_m2": 5.06, "values_are": "means over the cells", "cells_without_a_result": 0, "barrier_standard_error_eV": 0.19, "barrier_standard_error_is": "from the 0.27 eV by which such a contact's cells usually scatter", "chemical_potentials_against_the_elements_eV": {"B": -0.85, "N": -1.79, "Nb": -0.85}, "cells": [{"contact_face": "(010)", "contact_strains_percent": [2.1, -2.0], "area_angstrom2": 52.2, "formula": "B103N74Nb30", "electron_barrier_eV": 2.72, "hole_barrier_eV": 3.06, "interface_energy_J_per_m2": 4.82, "rough_electron_barriers_at_the_semiconductors_upper_and_lower_faces_from_the_field_in_its_middle_eV": [2.54, 2.91], "k_mesh": [4, 4, 1], "largest_force_eV_per_angstrom": 0.281, "relaxation_settled": true, "thickest_mixed_layer_angstrom": 0.0, "contact_atoms": 60, "contact_atoms_over_3.6_angstrom_from_the_semiconductors": 36, "structure_from_the_learned_potential": {"lattice_angstrom": [[5.11, 5.11, 0.0], [-5.11, 5.11, 0.0], [1.475, 2.438, 30.957]], "species": ["Nb", "Nb", "Nb", "Nb", "Nb", "B", "B", "B", "B", "B", "B", "B", "B", "B", "B", "Nb", "Nb", "Nb", "Nb", "Nb", "N", "N", "N", "N", "B", "B", "B", "B", "B", "B", "B", "B", "N", "N", "N", "N", "N", "N", "N", "N", "B", "B", "B", "B", "B", "B", "B", "B", "N", "N", "N", "N", "N", "N", "N", "N", "B", "B", "B", "B", "B", "B", "B", "B", "N", "N", "N", "N", "N", "N", "N", "N", "B", "B", "B", "B", "B", "B", "B", "B", "N", "N", "N", "N", "N", "N", "N", "N", "B", "B", "B", "B", "B", "B", "B", "B", "N", "N", "N", "N", "N", "N", "N", "N", "B", "B", "B", "B", "B", "B", "B", "B", "N", "N", "N", "N", "N", "N", "N", "N", "B", "B", "B", "B", "B", "B", "B", "B", "N", "N", "N", "N", "N", "N", "N", "N", "B", "B", "B", "B", "B", "B", "B", "B", "N", "N", "N", "N", "N", "N", "N", "N", "B", "B", "B", "B", "B", "B", "B", "B", "N", "N", "N", "N", "N", "N", "B", "Nb", "Nb", "Nb", "Nb", "Nb", "B", "B", "B", "B", "B", "B", "B", "B", "B", "B", "Nb", "Nb", "Nb", "Nb", "Nb", "Nb", "Nb", "Nb", "Nb", "Nb", "B", "B", "B", "B", "B", "B", "B", "B", "B", "B", "Nb", "Nb", "Nb", "Nb", "Nb"], "cartesian_positions_angstrom": [[-1.505, 4.335, -12.262], [1.53, 3.299, -12.262], [-0.472, 7.418, -12.238], [-4.613, 5.325, -12.237], [2.568, 6.371, -12.192], [-2.543, 6.371, -11.526], [-0.514, 2.273, -11.444], [0.54, 5.359, -11.444], [1.58, 8.421, -11.405], [3.555, 4.32, -11.399], [-2.999, 4.845, -10.614], [-2.088, 7.891, -10.616], [0.011, 3.814, -10.574], [1.096, 6.91, -10.435], [4.042, 5.827, -10.434], [1.008, 1.654, -9.676], [-0.977, 5.978, -9.679], [0.016, 8.923, -9.602], [-1.9, 2.888, -9.475], [1.918, 4.736, -9.473], [-1.138, 7.69, -8.127], [-3.97, 5.088, -8.124], [1.375, 2.793, -8.077], [-1.37, 4.874, -8.077], [-2.503, 7.734, -7.274], [0.076, 2.602, -7.28], [-0.079, 5.071, -7.28], [-2.605, 5.047, -7.269], [-2.359, 2.548, -7.198], [2.363, 5.124, -7.199], [-0.208, 7.667, -7.07], [-4.896, 5.118, -7.067], [2.56, 6.391, -6.364], [-0.017, 1.292, -6.348], [-2.553, 6.394, -6.354], [0.021, 6.379, -6.35], [-0.003, 3.835, -6.336], [2.586, 3.878, -6.307], [-2.586, 3.789, -6.303], [-0.001, 8.947, -6.286], [-1.27, 1.283, -5.416], [-3.795, 6.406, -5.413], [1.275, 3.835, -5.42], [-1.276, 3.83, -5.417], [1.279, 6.388, -5.422], [-1.307, 6.376, -5.415], [3.812, 3.863, -5.375], [1.299, 8.917, -5.377], [-3.822, 5.112, -4.521], [1.278, 2.557, -4.523], [1.278, 5.116, -4.527], [-1.276, 2.553, -4.521], [-1.282, 5.111, -4.526], [-1.286, 7.665, -4.519], [3.841, 5.126, -4.508], [1.273, 7.651, -4.51], [5.119, 5.119, -3.604], [0.004, 2.554, -3.611], [-2.553, 2.548, -3.602], [-2.552, 5.112, -3.605], [2.552, 2.554, -3.604], [2.554, 5.118, -3.605], [0.0, 5.112, -3.613], [-0.005, 7.656, -3.602], [0.0, 1.278, -2.71], [0.0, 3.832, -2.71], [-2.555, 3.832, -2.71], [-2.555, 6.387, -2.71], [2.555, 3.832, -2.71], [2.555, 6.387, -2.71], [0.0, 6.387, -2.71], [0.0, 8.942, -2.71], [-3.832, 3.832, -1.807], [1.278, 1.278, -1.807], [3.832, 6.387, -1.807], [-1.278, 3.832, -1.807], [-1.278, 6.387, -1.807], [3.832, 3.832, -1.807], [1.278, 3.832, -1.807], [1.278, 6.387, -1.807], [-3.832, 5.11, -0.903], [1.278, 2.555, -0.903], [-1.278, 2.555, -0.903], [-1.278, 5.11, -0.903], [-1.278, 7.665, -0.903], [3.832, 5.11, -0.903], [1.278, 5.11, -0.903], [1.278, 7.665, -0.903], [-2.555, 2.555, 0.0], [-2.555, 5.11, 0.0], [5.11, 5.11, 0.0], [0.0, 2.555, 0.0], [0.0, 5.11, 0.0], [0.0, 7.665, 0.0], [2.555, 2.555, 0.0], [2.555, 5.11, 0.0], [-2.555, 3.832, 0.903], [-2.555, 6.387, 0.903], [0.0, 1.278, 0.903], [0.0, 3.832, 0.903], [0.0, 6.387, 0.903], [0.0, 8.942, 0.903], [2.555, 3.832, 0.903], [2.555, 6.387, 0.903], [3.832, 6.387, 1.807], [-1.278, 3.832, 1.807], [-3.832, 3.832, 1.807], [1.278, 1.278, 1.807], [1.278, 3.832, 1.807], [1.278, 6.387, 1.807], [-1.278, 6.387, 1.807], [3.832, 3.832, 1.807], [-1.278, 2.555, 2.71], [-1.278, 5.11, 2.71], [-3.832, 5.11, 2.71], [1.278, 2.555, 2.71], [1.278, 5.11, 2.71], [1.278, 7.665, 2.71], [-1.278, 7.665, 2.71], [3.832, 5.11, 2.71], [5.103, 5.104, 3.606], [0.0, 2.565, 3.602], [2.558, 7.67, 3.602], [-2.554, 5.107, 3.602], [2.556, 2.54, 3.598], [2.561, 5.118, 3.596], [0.002, 5.118, 3.611], [-0.001, 7.653, 3.609], [2.553, 3.83, 4.5], [-0.006, 1.282, 4.512], [2.566, 6.398, 4.517], [-2.556, 3.833, 4.516], [0.004, 3.852, 4.517], [-0.004, 8.922, 4.52], [-2.553, 6.37, 4.512], [-0.0, 6.385, 4.532], [1.297, 3.859, 5.386], [-1.266, 1.31, 5.402], [-1.302, 8.902, 5.385], [-3.84, 6.359, 5.38], [1.286, 8.905, 5.405], [1.287, 6.405, 5.414], [-1.279, 6.361, 5.432], [-1.285, 3.874, 5.416], [1.274, 2.554, 6.274], [3.839, 5.106, 6.31], [1.282, 7.662, 6.333], [-3.858, 5.097, 6.322], [-1.315, 7.654, 6.341], [1.323, 5.105, 6.336], [-1.249, 2.583, 6.338], [-1.271, 5.108, 6.364], [-0.012, 9.945, 7.033], [0.035, 2.828, 7.066], [2.592, 5.348, 7.132], [-2.612, 7.455, 7.155], [0.004, 7.592, 7.246], [0.065, 5.09, 7.308], [-2.559, 2.62, 7.336], [-2.562, 5.111, 7.358], [2.704, 6.418, 8.068], [0.004, 6.356, 8.084], [-0.106, 8.954, 8.081], [-2.838, 6.41, 8.112], [0.174, 3.713, 8.152], [-2.555, 3.878, 8.218], [-1.237, 8.878, 9.039], [1.995, 2.656, 9.72], [-4.023, 4.622, 9.79], [-1.096, 3.72, 9.852], [2.984, 5.758, 9.915], [-0.059, 6.754, 9.977], [-0.068, 1.622, 10.736], [-1.05, 8.814, 10.769], [0.984, 4.735, 10.807], [-2.068, 5.728, 10.821], [1.975, 7.792, 10.832], [0.483, 3.176, 11.666], [4.556, 5.238, 11.73], [-2.61, 4.213, 11.735], [-1.603, 7.272, 11.737], [1.489, 6.252, 11.769], [-3.633, 6.255, 12.462], [-1.568, 2.173, 12.48], [2.504, 4.189, 12.496], [-0.557, 5.21, 12.502], [0.464, 8.319, 12.516], [1.488, 6.252, 14.34], [-2.604, 4.212, 14.342], [4.55, 5.236, 14.334], [-1.582, 7.272, 14.336], [0.468, 3.182, 14.335], [0.465, 8.298, 15.094], [-3.625, 6.253, 15.093], [-1.579, 2.167, 15.095], [2.506, 4.208, 15.091], [-0.558, 5.23, 15.099], [-0.045, 6.765, 16.116], [-4.136, 4.724, 16.119], [3.018, 5.741, 16.116], [1.996, 2.673, 16.118], [-1.068, 3.698, 16.126], [-1.069, 8.808, 16.868], [-0.05, 1.656, 16.883], [2.002, 7.793, 16.88], [0.971, 4.713, 16.88], [-2.088, 5.741, 16.883]]}, "structure_relaxed_in_r2scan": {"lattice_angstrom": [[5.11, 5.11, 0.0], [-5.11, 5.11, 0.0], [1.459, 2.449, 30.93]], "species": ["Nb", "Nb", "Nb", "Nb", "Nb", "B", "B", "B", "B", "B", "B", "B", "B", "B", "B", "Nb", "Nb", "Nb", "Nb", "Nb", "N", "N", "N", "N", "B", "B", "B", "B", "B", "B", "B", "B", "N", "N", "N", "N", "N", "N", "N", "N", "B", "B", "B", "B", "B", "B", "B", "B", "N", "N", "N", "N", "N", "N", "N", "N", "B", "B", "B", "B", "B", "B", "B", "B", "N", "N", "N", "N", "N", "N", "N", "N", "B", "B", "B", "B", "B", "B", "B", "B", "N", "N", "N", "N", "N", "N", "N", "N", "B", "B", "B", "B", "B", "B", "B", "B", "N", "N", "N", "N", "N", "N", "N", "N", "B", "B", "B", "B", "B", "B", "B", "B", "N", "N", "N", "N", "N", "N", "N", "N", "B", "B", "B", "B", "B", "B", "B", "B", "N", "N", "N", "N", "N", "N", "N", "N", "B", "B", "B", "B", "B", "B", "B", "B", "N", "N", "N", "N", "N", "N", "N", "N", "B", "B", "B", "B", "B", "B", "B", "B", "N", "N", "N", "N", "N", "N", "B", "Nb", "Nb", "Nb", "Nb", "Nb", "B", "B", "B", "B", "B", "B", "B", "B", "B", "B", "Nb", "Nb", "Nb", "Nb", "Nb", "Nb", "Nb", "Nb", "Nb", "Nb", "B", "B", "B", "B", "B", "B", "B", "B", "B", "B", "Nb", "Nb", "Nb", "Nb", "Nb"], "cartesian_positions_angstrom": [[-1.52, 4.34, -12.233], [1.52, 3.317, -12.234], [-0.491, 7.422, -12.236], [-4.618, 5.344, -12.236], [2.554, 6.384, -12.189], [-2.556, 6.385, -11.499], [-0.534, 2.283, -11.43], [0.534, 5.373, -11.433], [1.564, 8.427, -11.4], [3.546, 4.341, -11.394], [-3.029, 4.861, -10.588], [-2.078, 7.908, -10.587], [-0.0, 3.828, -10.546], [1.076, 6.91, -10.45], [4.034, 5.86, -10.451], [0.979, 1.687, -9.659], [-0.977, 5.975, -9.657], [0.004, 8.942, -9.594], [-1.949, 2.91, -9.481], [1.946, 4.746, -9.481], [-1.113, 7.666, -8.11], [-3.997, 5.106, -8.109], [1.382, 2.784, -8.067], [-1.384, 4.88, -8.066], [-2.489, 7.717, -7.272], [0.083, 2.603, -7.271], [-0.083, 5.059, -7.272], [-2.623, 5.06, -7.272], [-2.455, 2.548, -7.228], [2.458, 5.115, -7.229], [-0.161, 7.653, -7.072], [-4.953, 5.121, -7.074], [2.554, 6.386, -6.361], [-0.017, 1.294, -6.332], [-2.546, 6.389, -6.347], [0.014, 6.369, -6.334], [0.0, 3.832, -6.334], [2.586, 3.866, -6.305], [-2.58, 3.799, -6.307], [0.0, 8.942, -6.272], [-1.282, 1.291, -5.426], [-3.803, 6.4, -5.431], [1.284, 3.83, -5.428], [-1.282, 3.826, -5.425], [1.278, 6.376, -5.428], [-1.3, 6.37, -5.419], [3.814, 3.858, -5.383], [1.3, 8.923, -5.388], [-3.826, 5.114, -4.514], [1.282, 2.552, -4.518], [1.286, 5.108, -4.522], [-1.284, 2.554, -4.51], [-1.277, 5.103, -4.513], [-1.283, 7.665, -4.514], [3.836, 5.129, -4.506], [1.272, 7.652, -4.512], [5.115, 5.116, -3.61], [0.002, 2.555, -3.618], [-2.561, 2.551, -3.61], [-2.556, 5.111, -3.612], [2.557, 2.553, -3.612], [2.555, 5.114, -3.61], [0.007, 5.11, -3.618], [-0.003, 7.659, -3.611], [0.0, 1.278, -2.71], [0.0, 3.832, -2.71], [-2.555, 3.832, -2.71], [-2.555, 6.387, -2.71], [2.555, 3.832, -2.71], [2.555, 6.387, -2.71], [0.0, 6.387, -2.71], [0.0, 8.942, -2.71], [-3.832, 3.832, -1.807], [1.278, 1.278, -1.807], [3.832, 6.387, -1.807], [-1.278, 3.832, -1.807], [-1.278, 6.387, -1.807], [3.832, 3.832, -1.807], [1.278, 3.832, -1.807], [1.278, 6.387, -1.807], [-3.832, 5.11, -0.903], [1.278, 2.555, -0.903], [-1.278, 2.555, -0.903], [-1.278, 5.11, -0.903], [-1.278, 7.665, -0.903], [3.832, 5.11, -0.903], [1.278, 5.11, -0.903], [1.278, 7.665, -0.903], [-2.555, 2.555, 0.0], [-2.555, 5.11, 0.0], [5.11, 5.11, 0.0], [0.0, 2.555, 0.0], [0.0, 5.11, 0.0], [0.0, 7.665, 0.0], [2.555, 2.555, 0.0], [2.555, 5.11, 0.0], [-2.555, 3.832, 0.903], [-2.555, 6.387, 0.903], [0.0, 1.278, 0.903], [0.0, 3.832, 0.903], [0.0, 6.387, 0.903], [0.0, 8.942, 0.903], [2.555, 3.832, 0.903], [2.555, 6.387, 0.903], [3.832, 6.387, 1.807], [-1.278, 3.832, 1.807], [-3.832, 3.832, 1.807], [1.278, 1.278, 1.807], [1.278, 3.832, 1.807], [1.278, 6.387, 1.807], [-1.278, 6.387, 1.807], [3.832, 3.832, 1.807], [-1.278, 2.555, 2.71], [-1.278, 5.11, 2.71], [-3.832, 5.11, 2.71], [1.278, 2.555, 2.71], [1.278, 5.11, 2.71], [1.278, 7.665, 2.71], [-1.278, 7.665, 2.71], [3.832, 5.11, 2.71], [5.104, 5.104, 3.609], [0.0, 2.561, 3.612], [2.557, 7.661, 3.612], [-2.555, 5.112, 3.61], [2.555, 2.546, 3.61], [2.559, 5.114, 3.608], [0.001, 5.117, 3.614], [-0.002, 7.653, 3.614], [2.556, 3.832, 4.509], [-0.003, 1.278, 4.514], [2.559, 6.391, 4.523], [-2.554, 3.833, 4.508], [0.001, 3.853, 4.514], [-0.006, 8.923, 4.511], [-2.556, 6.377, 4.52], [0.001, 6.383, 4.53], [1.294, 3.866, 5.399], [-1.27, 1.307, 5.406], [-1.299, 8.898, 5.402], [-3.842, 6.369, 5.398], [1.286, 8.909, 5.406], [1.286, 6.406, 5.439], [-1.278, 6.362, 5.45], [-1.287, 3.867, 5.428], [1.267, 2.567, 6.278], [3.841, 5.114, 6.31], [1.281, 7.674, 6.333], [-3.856, 5.089, 6.301], [-1.325, 7.643, 6.342], [1.33, 5.108, 6.346], [-1.26, 2.578, 6.329], [-1.276, 5.105, 6.356], [-0.007, 9.956, 7.018], [0.021, 2.818, 7.058], [2.608, 5.326, 7.174], [-2.627, 7.478, 7.204], [-0.0, 7.598, 7.242], [0.054, 5.103, 7.312], [-2.56, 2.621, 7.354], [-2.569, 5.107, 7.359], [2.703, 6.428, 8.06], [-0.001, 6.364, 8.075], [-0.112, 8.961, 8.045], [-2.878, 6.389, 8.119], [0.168, 3.708, 8.142], [-2.563, 3.886, 8.217], [-1.306, 8.948, 8.934], [1.976, 2.674, 9.72], [-4.043, 4.672, 9.758], [-1.12, 3.713, 9.809], [2.965, 5.776, 9.936], [-0.08, 6.757, 9.979], [-0.089, 1.66, 10.734], [-1.089, 8.835, 10.708], [0.959, 4.745, 10.788], [-2.09, 5.738, 10.803], [1.948, 7.833, 10.813], [0.451, 3.209, 11.671], [4.539, 5.263, 11.721], [-2.631, 4.234, 11.727], [-1.629, 7.287, 11.733], [1.462, 6.276, 11.753], [-3.653, 6.272, 12.46], [-1.599, 2.195, 12.484], [2.492, 4.219, 12.483], [-0.582, 5.239, 12.506], [0.431, 8.336, 12.501], [1.46, 6.277, 14.336], [-2.638, 4.238, 14.337], [4.523, 5.259, 14.326], [-1.609, 7.297, 14.327], [0.444, 3.203, 14.331], [0.437, 8.318, 15.078], [-3.652, 6.276, 15.075], [-1.606, 2.191, 15.077], [2.48, 4.235, 15.077], [-0.585, 5.252, 15.079], [-0.072, 6.787, 16.107], [-4.167, 4.748, 16.112], [2.991, 5.768, 16.105], [1.974, 2.697, 16.109], [-1.095, 3.722, 16.105], [-1.095, 8.835, 16.843], [-0.074, 1.68, 16.851], [1.976, 7.818, 16.851], [0.941, 4.736, 16.849], [-2.117, 5.767, 16.852]]}}, {"contact_face": "(021)", "contact_strains_percent": [3.3, -5.3], "area_angstrom2": 52.2, "formula": "B104N76Nb36", "electron_barrier_eV": 2.59, "hole_barrier_eV": 3.19, "interface_energy_J_per_m2": 4.13, "rough_electron_barriers_at_the_semiconductors_upper_and_lower_faces_from_the_field_in_its_middle_eV": [2.49, 2.7], "k_mesh": [4, 4, 1], "largest_force_eV_per_angstrom": 0.216, "relaxation_settled": true, "thickest_mixed_layer_angstrom": 0.0, "contact_atoms": 66, "contact_atoms_over_3.6_angstrom_from_the_semiconductors": 42, "structure_from_the_learned_potential": {"lattice_angstrom": [[5.11, 5.11, 0.0], [-5.11, 5.11, 0.0], [1.386, 0.227, 32.305]], "species": ["Nb", "Nb", "Nb", "Nb", "Nb", "Nb", "B", "B", "B", "B", "B", "B", "Nb", "Nb", "Nb", "Nb", "Nb", "Nb", "B", "N", "N", "N", "N", "N", "B", "B", "B", "B", "B", "B", "B", "B", "N", "N", "N", "N", "N", "N", "N", "N", "B", "B", "B", "B", "B", "B", "B", "B", "N", "N", "N", "N", "N", "N", "N", "N", "B", "B", "B", "B", "B", "B", "B", "B", "N", "N", "N", "N", "N", "N", "N", "N", "B", "B", "B", "B", "B", "B", "B", "B", "N", "N", "N", "N", "N", "N", "N", "N", "B", "B", "B", "B", "B", "B", "B", "B", "N", "N", "N", "N", "N", "N", "N", "N", "B", "B", "B", "B", "B", "B", "B", "B", "N", "N", "N", "N", "N", "N", "N", "N", "B", "B", "B", "B", "B", "B", "B", "B", "N", "N", "N", "N", "N", "N", "N", "N", "B", "B", "B", "B", "B", "B", "B", "B", "N", "N", "N", "N", "N", "N", "N", "N", "B", "B", "B", "B", "B", "B", "B", "B", "N", "N", "N", "N", "N", "N", "N", "B", "Nb", "Nb", "Nb", "Nb", "Nb", "Nb", "B", "B", "B", "B", "B", "B", "Nb", "Nb", "Nb", "Nb", "Nb", "Nb", "B", "B", "B", "B", "B", "B", "Nb", "Nb", "Nb", "Nb", "Nb", "Nb", "B", "B", "B", "B", "B", "B", "Nb", "Nb", "Nb", "Nb", "Nb", "Nb", "B", "B", "B", "B", "B", "B"], "cartesian_positions_angstrom": [[-1.504, 2.088, -12.32], [1.915, 2.11, -12.289], [0.211, 7.235, -12.279], [0.202, 4.385, -12.103], [3.621, 4.392, -12.078], [-3.191, 4.398, -12.065], [-1.479, 5.868, -11.271], [1.886, 5.851, -11.253], [0.209, 0.734, -11.178], [0.177, 2.413, -10.691], [1.916, 7.545, -10.649], [-1.46, 7.629, -10.533], [-1.448, 3.799, -9.763], [1.831, 3.817, -9.69], [0.273, 9.046, -9.608], [0.145, 6.18, -9.555], [-3.041, 6.235, -9.523], [3.468, 6.123, -9.507], [-1.329, 7.772, -8.632], [-1.264, 5.136, -8.123], [1.36, 5.238, -8.122], [1.254, 2.53, -8.073], [-3.808, 4.94, -8.065], [-1.327, 2.492, -8.053], [-0.221, 7.689, -7.264], [0.01, 2.54, -7.252], [2.502, 2.571, -7.247], [-2.528, 5.08, -7.224], [-0.011, 5.138, -7.226], [-5.01, 5.092, -7.22], [2.43, 5.148, -7.149], [-2.295, 2.548, -7.023], [-0.04, 8.928, -6.363], [-0.019, 6.43, -6.351], [2.565, 3.864, -6.329], [-0.006, 1.26, -6.323], [0.013, 3.848, -6.32], [-2.558, 6.382, -6.317], [-2.548, 3.804, -6.294], [2.553, 6.406, -6.287], [-3.827, 6.383, -5.413], [-1.3, 6.39, -5.407], [1.272, 3.839, -5.402], [3.816, 3.841, -5.41], [1.268, 8.927, -5.404], [1.255, 6.409, -5.394], [-1.24, 3.837, -5.377], [-1.243, 1.262, -5.371], [1.266, 5.123, -4.516], [-3.844, 5.104, -4.527], [1.277, 2.552, -4.522], [-1.287, 7.671, -4.522], [-1.277, 5.11, -4.509], [1.263, 7.666, -4.51], [3.83, 5.105, -4.507], [-1.263, 2.551, -4.5], [5.108, 5.106, -3.603], [0.01, 2.558, -3.6], [-2.556, 2.557, -3.599], [-2.563, 5.109, -3.608], [2.55, 2.555, -3.606], [2.549, 5.11, -3.602], [-0.003, 5.11, -3.601], [-0.013, 7.668, -3.599], [0.0, 1.278, -2.71], [0.0, 3.832, -2.71], [-2.555, 3.832, -2.71], [-2.555, 6.387, -2.71], [2.555, 3.832, -2.71], [2.555, 6.387, -2.71], [0.0, 6.387, -2.71], [0.0, 8.942, -2.71], [-3.832, 3.832, -1.807], [1.278, 1.278, -1.807], [3.832, 6.387, -1.807], [-1.278, 3.832, -1.807], [-1.278, 6.387, -1.807], [3.832, 3.832, -1.807], [1.278, 3.832, -1.807], [1.278, 6.387, -1.807], [-3.832, 5.11, -0.903], [1.278, 2.555, -0.903], [-1.278, 2.555, -0.903], [-1.278, 5.11, -0.903], [-1.278, 7.665, -0.903], [3.832, 5.11, -0.903], [1.278, 5.11, -0.903], [1.278, 7.665, -0.903], [-2.555, 2.555, 0.0], [-2.555, 5.11, 0.0], [5.11, 5.11, 0.0], [0.0, 2.555, 0.0], [0.0, 5.11, 0.0], [0.0, 7.665, 0.0], [2.555, 2.555, 0.0], [2.555, 5.11, 0.0], [-2.555, 3.832, 0.903], [-2.555, 6.387, 0.903], [0.0, 1.278, 0.903], [0.0, 3.832, 0.903], [0.0, 6.387, 0.903], [0.0, 8.942, 0.903], [2.555, 3.832, 0.903], [2.555, 6.387, 0.903], [3.832, 6.387, 1.807], [-1.278, 3.832, 1.807], [-3.832, 3.832, 1.807], [1.278, 1.278, 1.807], [1.278, 3.832, 1.807], [1.278, 6.387, 1.807], [-1.278, 6.387, 1.807], [3.832, 3.832, 1.807], [-1.278, 2.555, 2.71], [-1.278, 5.11, 2.71], [-3.832, 5.11, 2.71], [1.278, 2.555, 2.71], [1.278, 5.11, 2.71], [1.278, 7.665, 2.71], [-1.278, 7.665, 2.71], [3.832, 5.11, 2.71], [5.106, 5.11, 3.587], [-0.0, 2.557, 3.596], [2.556, 7.664, 3.608], [-2.558, 5.108, 3.609], [2.558, 2.553, 3.6], [2.56, 5.106, 3.602], [0.005, 5.099, 3.601], [-0.002, 7.666, 3.588], [-0.004, 8.948, 4.496], [-0.001, 6.383, 4.498], [0.006, 3.82, 4.518], [0.009, 1.283, 4.497], [-2.547, 6.385, 4.516], [2.555, 6.384, 4.519], [2.561, 3.826, 4.516], [-2.56, 3.831, 4.526], [1.294, 3.802, 5.395], [-3.819, 6.399, 5.387], [1.269, 6.387, 5.386], [-1.273, 1.304, 5.39], [1.257, 8.946, 5.401], [-1.28, 3.808, 5.4], [-1.266, 8.948, 5.388], [-1.268, 6.37, 5.396], [1.283, 5.111, 6.294], [1.234, 7.665, 6.307], [-1.268, 7.666, 6.308], [3.861, 5.117, 6.313], [-3.832, 5.121, 6.32], [-1.253, 5.084, 6.334], [1.286, 2.53, 6.338], [-1.275, 2.562, 6.343], [0.029, 4.872, 7.065], [0.011, 0.28, 7.079], [-0.018, 7.584, 7.147], [2.56, 5.179, 7.206], [-2.506, 7.638, 7.24], [0.001, 2.506, 7.245], [2.503, 7.694, 7.271], [-2.527, 5.093, 7.293], [2.458, 6.421, 8.065], [2.643, 3.889, 8.078], [-2.746, 3.856, 8.111], [-2.425, 6.37, 8.126], [0.119, 3.855, 8.13], [0.005, 1.183, 8.206], [-0.04, 7.406, 8.539], [1.439, 3.918, 8.946], [-0.258, 5.494, 9.638], [-3.535, 5.412, 9.666], [3.404, 5.466, 9.661], [1.654, 7.751, 9.743], [-1.807, 7.74, 9.799], [-0.138, 2.598, 9.926], [1.532, 4.121, 10.704], [-0.094, 9.19, 10.818], [-1.777, 4.094, 10.855], [1.577, 5.811, 11.337], [-1.826, 5.788, 11.386], [-0.099, 0.649, 11.41], [-0.112, 7.241, 12.23], [1.584, 2.127, 12.234], [-1.816, 2.119, 12.236], [3.275, 4.406, 12.416], [-3.505, 4.404, 12.445], [-0.1, 4.425, 12.448], [-0.113, 0.759, 13.319], [-1.811, 5.882, 13.319], [1.59, 5.877, 13.297], [-0.111, 2.45, 13.979], [-1.812, 7.564, 13.978], [1.592, 7.559, 13.974], [-0.111, 9.016, 14.838], [-1.813, 3.908, 14.84], [1.592, 3.91, 14.834], [-0.109, 6.184, 15.029], [3.295, 6.18, 15.025], [-3.516, 6.184, 15.029], [-0.111, 2.53, 15.888], [-1.814, 7.641, 15.889], [1.593, 7.64, 15.889], [-0.11, 4.222, 16.56], [3.296, 4.22, 16.56], [-3.516, 4.22, 16.562], [-0.11, 0.564, 17.421], [-1.814, 5.679, 17.427], [1.593, 5.679, 17.418], [-0.107, 7.956, 17.611], [-1.814, 2.843, 17.61], [1.594, 2.84, 17.609], [-0.112, 4.302, 18.469], [3.296, 4.297, 18.471], [-3.515, 4.3, 18.481], [-0.105, 5.997, 19.138], [3.29, 5.98, 19.134], [-3.513, 5.977, 19.143]]}, "structure_relaxed_in_r2scan": {"lattice_angstrom": [[5.11, 5.11, 0.0], [-5.11, 5.11, 0.0], [1.452, 0.161, 32.303]], "species": ["Nb", "Nb", "Nb", "Nb", "Nb", "Nb", "B", "B", "B", "B", "B", "B", "Nb", "Nb", "Nb", "Nb", "Nb", "Nb", "B", "N", "N", "N", "N", "N", "B", "B", "B", "B", "B", "B", "B", "B", "N", "N", "N", "N", "N", "N", "N", "N", "B", "B", "B", "B", "B", "B", "B", "B", "N", "N", "N", "N", "N", "N", "N", "N", "B", "B", "B", "B", "B", "B", "B", "B", "N", "N", "N", "N", "N", "N", "N", "N", "B", "B", "B", "B", "B", "B", "B", "B", "N", "N", "N", "N", "N", "N", "N", "N", "B", "B", "B", "B", "B", "B", "B", "B", "N", "N", "N", "N", "N", "N", "N", "N", "B", "B", "B", "B", "B", "B", "B", "B", "N", "N", "N", "N", "N", "N", "N", "N", "B", "B", "B", "B", "B", "B", "B", "B", "N", "N", "N", "N", "N", "N", "N", "N", "B", "B", "B", "B", "B", "B", "B", "B", "N", "N", "N", "N", "N", "N", "N", "N", "B", "B", "B", "B", "B", "B", "B", "B", "N", "N", "N", "N", "N", "N", "N", "B", "Nb", "Nb", "Nb", "Nb", "Nb", "Nb", "B", "B", "B", "B", "B", "B", "Nb", "Nb", "Nb", "Nb", "Nb", "Nb", "B", "B", "B", "B", "B", "B", "Nb", "Nb", "Nb", "Nb", "Nb", "Nb", "B", "B", "B", "B", "B", "B", "Nb", "Nb", "Nb", "Nb", "Nb", "Nb", "B", "B", "B", "B", "B", "B"], "cartesian_positions_angstrom": [[-1.56, 2.114, -12.34], [1.841, 2.124, -12.336], [0.138, 7.246, -12.289], [0.138, 4.396, -12.133], [3.538, 4.394, -12.112], [-3.282, 4.401, -12.105], [-1.561, 5.865, -11.262], [1.833, 5.855, -11.285], [0.133, 0.746, -11.235], [0.118, 2.429, -10.721], [1.849, 7.55, -10.674], [-1.541, 7.565, -10.536], [-1.511, 3.813, -9.76], [1.79, 3.84, -9.763], [0.148, 9.054, -9.619], [0.146, 6.144, -9.574], [-3.259, 6.233, -9.606], [3.471, 6.152, -9.568], [-1.347, 7.749, -8.664], [-1.243, 5.145, -8.131], [1.434, 5.264, -8.141], [1.299, 2.534, -8.089], [-3.815, 4.918, -8.075], [-1.32, 2.493, -8.068], [-0.282, 7.679, -7.256], [0.034, 2.538, -7.29], [2.523, 2.56, -7.24], [-2.522, 5.084, -7.261], [-0.01, 5.134, -7.242], [-5.047, 5.084, -7.238], [2.481, 5.146, -7.149], [-2.283, 2.546, -7.037], [-0.05, 8.919, -6.356], [-0.023, 6.418, -6.352], [2.57, 3.86, -6.321], [0.011, 1.255, -6.336], [0.017, 3.846, -6.334], [-2.557, 6.374, -6.311], [-2.536, 3.81, -6.302], [2.564, 6.4, -6.278], [-3.829, 6.374, -5.433], [-1.301, 6.389, -5.419], [1.273, 3.841, -5.429], [3.82, 3.837, -5.413], [1.269, 8.923, -5.435], [1.255, 6.414, -5.415], [-1.239, 3.837, -5.399], [-1.231, 1.265, -5.396], [1.268, 5.123, -4.519], [-3.834, 5.093, -4.523], [1.282, 2.556, -4.524], [-1.284, 7.667, -4.51], [-1.277, 5.113, -4.511], [1.268, 7.67, -4.516], [3.839, 5.109, -4.504], [-1.257, 2.551, -4.503], [5.117, 5.106, -3.612], [0.014, 2.555, -3.611], [-2.553, 2.556, -3.612], [-2.558, 5.106, -3.614], [2.551, 2.555, -3.615], [2.553, 5.113, -3.614], [-0.001, 5.112, -3.612], [-0.006, 7.667, -3.61], [0.0, 1.278, -2.71], [0.0, 3.832, -2.71], [-2.555, 3.832, -2.71], [-2.555, 6.387, -2.71], [2.555, 3.832, -2.71], [2.555, 6.387, -2.71], [0.0, 6.387, -2.71], [0.0, 8.942, -2.71], [-3.832, 3.832, -1.807], [1.278, 1.278, -1.807], [3.832, 6.387, -1.807], [-1.278, 3.832, -1.807], [-1.278, 6.387, -1.807], [3.832, 3.832, -1.807], [1.278, 3.832, -1.807], [1.278, 6.387, -1.807], [-3.832, 5.11, -0.903], [1.278, 2.555, -0.903], [-1.278, 2.555, -0.903], [-1.278, 5.11, -0.903], [-1.278, 7.665, -0.903], [3.832, 5.11, -0.903], [1.278, 5.11, -0.903], [1.278, 7.665, -0.903], [-2.555, 2.555, 0.0], [-2.555, 5.11, 0.0], [5.11, 5.11, 0.0], [0.0, 2.555, 0.0], [0.0, 5.11, 0.0], [0.0, 7.665, 0.0], [2.555, 2.555, 0.0], [2.555, 5.11, 0.0], [-2.555, 3.832, 0.903], [-2.555, 6.387, 0.903], [0.0, 1.278, 0.903], [0.0, 3.832, 0.903], [0.0, 6.387, 0.903], [0.0, 8.942, 0.903], [2.555, 3.832, 0.903], [2.555, 6.387, 0.903], [3.832, 6.387, 1.807], [-1.278, 3.832, 1.807], [-3.832, 3.832, 1.807], [1.278, 1.278, 1.807], [1.278, 3.832, 1.807], [1.278, 6.387, 1.807], [-1.278, 6.387, 1.807], [3.832, 3.832, 1.807], [-1.278, 2.555, 2.71], [-1.278, 5.11, 2.71], [-3.832, 5.11, 2.71], [1.278, 2.555, 2.71], [1.278, 5.11, 2.71], [1.278, 7.665, 2.71], [-1.278, 7.665, 2.71], [3.832, 5.11, 2.71], [5.109, 5.114, 3.61], [0.001, 2.554, 3.607], [2.552, 7.667, 3.615], [-2.556, 5.106, 3.617], [2.559, 2.552, 3.612], [2.556, 5.109, 3.614], [0.0, 5.102, 3.608], [-0.002, 7.669, 3.608], [-0.002, 8.95, 4.51], [-0.002, 6.382, 4.498], [-0.001, 3.821, 4.51], [-0.001, 1.288, 4.511], [-2.546, 6.382, 4.522], [2.552, 6.39, 4.519], [2.563, 3.828, 4.521], [-2.56, 3.829, 4.526], [1.283, 3.814, 5.41], [-3.824, 6.402, 5.414], [1.264, 6.387, 5.406], [-1.282, 1.309, 5.418], [1.258, 8.946, 5.427], [-1.278, 3.814, 5.426], [-1.262, 8.948, 5.415], [-1.264, 6.369, 5.416], [1.269, 5.11, 6.3], [1.241, 7.661, 6.314], [-1.258, 7.659, 6.314], [3.847, 5.127, 6.326], [-3.845, 5.123, 6.327], [-1.26, 5.085, 6.327], [1.284, 2.545, 6.339], [-1.274, 2.567, 6.354], [0.014, 4.929, 7.12], [0.005, 0.272, 7.101], [-0.01, 7.558, 7.168], [2.541, 5.192, 7.238], [-2.504, 7.637, 7.248], [-0.001, 2.516, 7.269], [2.502, 7.704, 7.3], [-2.523, 5.11, 7.324], [2.439, 6.436, 8.084], [2.642, 3.883, 8.083], [-2.7, 3.862, 8.136], [-2.432, 6.393, 8.129], [0.12, 3.866, 8.146], [-0.008, 1.162, 8.224], [-0.053, 7.459, 8.562], [1.448, 3.897, 8.945], [-0.206, 5.477, 9.663], [-3.513, 5.44, 9.698], [3.334, 5.474, 9.692], [1.63, 7.778, 9.754], [-1.804, 7.739, 9.797], [-0.16, 2.608, 9.94], [1.539, 4.119, 10.719], [-0.099, 9.2, 10.824], [-1.794, 4.104, 10.875], [1.574, 5.824, 11.351], [-1.813, 5.792, 11.381], [-0.119, 0.648, 11.407], [-0.112, 7.252, 12.24], [1.579, 2.119, 12.252], [-1.808, 2.127, 12.26], [3.255, 4.393, 12.423], [-3.511, 4.399, 12.451], [-0.105, 4.411, 12.455], [-0.124, 0.754, 13.332], [-1.808, 5.882, 13.33], [1.583, 5.876, 13.3], [-0.119, 2.431, 13.981], [-1.816, 7.546, 13.973], [1.59, 7.546, 13.966], [-0.118, 9.005, 14.832], [-1.82, 3.896, 14.834], [1.59, 3.891, 14.829], [-0.107, 6.16, 15.03], [3.289, 6.155, 15.027], [-3.524, 6.156, 15.026], [-0.117, 2.509, 15.89], [-1.816, 7.619, 15.894], [1.585, 7.623, 15.884], [-0.115, 4.182, 16.545], [3.288, 4.18, 16.547], [-3.522, 4.184, 16.541], [-0.114, 0.535, 17.404], [-1.814, 5.644, 17.407], [1.587, 5.648, 17.407], [-0.113, 7.911, 17.608], [-1.823, 2.801, 17.606], [1.585, 2.797, 17.6], [-0.12, 4.262, 18.464], [3.291, 4.258, 18.454], [-3.522, 4.256, 18.465], [-0.112, 5.936, 19.124], [3.291, 5.93, 19.107], [-3.517, 5.924, 19.106]]}}], "notes_on_the_results": {"notes": ["the search could add or remove atoms at the chemical potentials given, as if from a reservoir, and the interface energy includes what that gained; had the two crystals been their only source, with pure elements left over, the same cells would give 5.06 J/m², or less if those elements reacted in turn"]}, "run_times": ["structure search with the learned potential PET-MAD, 3 runs (185 to 216 atoms): 1,266 to 1,388 s each on 16 vCPUs (AMD EPYC).", "r²SCAN relaxation in our DFT code, 2 runs (207 to 216 atoms): 348 to 386 s each on 16 vCPUs (Intel Xeon).", "r²SCAN single point in our DFT code (207 atoms): 710 s on 16 vCPUs (Intel Xeon).", "r²SCAN single point in our DFT code (216 atoms): 225 s on 16 vCPUs (Intel Xeon)."]}